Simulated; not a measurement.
{"material": "amorphous C₈₉Si₁₁ at 3.146 g/cm³", "nominal_atomic_percent": {"C": 89.0, "Si": 11.0}, "how_its_cells_were_made": "Learned potentials (NEPs) cooled 6 melts of about 100 atoms (starting temperature 5000 to 5500 K) at 11 to 780 K/ps, at the stated density. Of several coolings of each, the amorphous one of lowest energy was annealed by the learned potential PET-MAD. The amorphous ones were 6 from NEP89. VASP, in r²SCAN+rVV10 without spin, then relaxed each glass's atoms at 0 K. Springs hindered gas molecules from forming while it was hot. The density is an input. So fast a quench leaves far more dangling bonds than a real film has, and the composition may really crystallise or unmix.", "cell": "Number 3 of 6. One cell's values scatter about the glass's.", "atoms_in_the_cell": {"C": 89, "Si": 11}, "structure": {"method": "A learned potential's quench, last relaxed in r²SCAN+rVV10 by our DFT code.", "cubic_cell_side_angstrom": 8.993, "positions_angstrom": {"C": [[5.24, 7.0, 3.95], [7.38, 0.51, 4.25], [8.69, 1.33, 0.01], [5.94, 0.33, 4.35], [2.16, 7.7, 6.55], [5.13, 0.65, 6.5], [0.36, 4.15, 2.54], [4.57, 1.42, 7.64], [0.72, 6.43, 0.17], [5.47, 2.67, 7.73], [4.19, 3.52, 0.72], [3.3, 3.79, 3.71], [4.39, 5.85, 4.47], [2.66, 8.87, 4.27], [3.1, 1.72, 7.48], [2.59, 5.25, 8.18], [0.67, 0.29, 0.6], [2.59, 8.88, 1.84], [7.88, 6.91, 5.74], [6.62, 7.41, 6.06], [6.75, 8.06, 7.45], [8.08, 0.24, 2.98], [7.87, 7.84, 8.46], [7.82, 3.71, 7.24], [0.5, 0.17, 3.02], [4.88, 0.65, 8.91], [0.53, 0.77, 5.29], [2.79, 4.53, 5.85], [6.79, 2.71, 6.89], [8.14, 4.13, 4.53], [5.55, 1.46, 0.73], [0.71, 3.16, 1.32], [5.07, 7.51, 1.48], [6.51, 0.36, 7.05], [8.66, 3.16, 3.57], [1.96, 2.82, 0.72], [6.82, 4.42, 4.6], [8.32, 5.12, 1.97], [2.95, 2.64, 2.9], [0.15, 7.21, 7.92], [0.13, 5.19, 4.76], [2.08, 5.93, 0.31], [3.25, 5.93, 5.46], [3.11, 2.82, 1.46], [2.2, 3.97, 4.61], [1.18, 8.3, 7.44], [4.42, 8.31, 0.25], [0.05, 3.03, 7.32], [0.94, 0.72, 6.74], [2.39, 2.86, 8.23], [3.43, 4.05, 8.44], [8.48, 6.6, 4.46], [2.99, 8.75, 5.78], [5.16, 1.38, 5.14], [0.8, 5.62, 6.14], [1.3, 3.51, 7.44], [5.58, 2.86, 0.21], [2.54, 6.77, 2.58], [1.13, 8.75, 4.27], [6.14, 0.97, 1.96], [1.55, 6.34, 3.35], [8.15, 8.99, 0.43], [2.92, 8.57, 0.49], [4.46, 8.38, 6.07], [8.87, 1.56, 7.5], [8.63, 6.23, 6.85], [6.8, 5.58, 8.67], [8.48, 2.52, 0.91], [7.52, 5.17, 7.34], [4.31, 4.68, 3.61], [5.57, 7.97, 5.07], [4.44, 6.16, 1.15], [1.17, 4.95, 3.67], [7.28, 8.85, 1.71], [4.67, 7.95, 2.84], [6.65, 7.42, 1.58], [1.24, 0.26, 1.91], [1.76, 4.77, 6.93], [3.16, 8.07, 2.97], [8.69, 6.13, 0.99], [1.72, 6.69, 5.59], [0.94, 7.24, 4.39], [2.43, 0.98, 6.61], [5.24, 0.37, 3.02], [2.98, 6.17, 1.36], [7.53, 1.37, 6.74], [1.73, 8.71, 8.76], [7.44, 6.75, 0.45], [8.08, 0.93, 5.33]], "Si": [[7.09, 6.25, 3.11], [3.81, 1.29, 3.79], [5.07, 4.65, 1.97], [3.72, 6.88, 6.96], [7.01, 4.05, 0.86], [5.16, 6.46, 8.49], [1.26, 2.37, 4.17], [4.39, 3.97, 6.81], [5.84, 3.07, 5.29], [7.58, 2.1, 2.53], [6.07, 5.42, 5.99]]}}, "density": {"method": "It's an input.", "g_per_cm3": 3.15}, "pressure": {"method": "The static pressure at that density, in r²SCAN+rVV10 by our DFT code.", "known_error": "It was within 1.5 GPa of VASP's in 19 films. It depends on the quench, and isn't a prediction of a deposited film's stress.", "caution": "Some of these results are doubtful; see the notes after them.", "gpa": 12.4, "notes_on_the_results": {"caution": ["At this density the quenched network is strongly compressed, so the values below aren't those of a film that is free of stress."]}}, "thermal_conductivity": {"method": "Calculated by the harmonic theory of Allen and Feldman, in r²SCAN+rVV10 without spin, by our plane-wave PAW DFT code. That relaxed the cell's atoms again at its volume, to 0.003 eV/Å, and found its force constants by perturbation theory, at 500 eV and the k-point (¼, ¼, ¼). They were interpolated to 4×4×4 wavevectors. The long-ranged forces of the Born charges are left out in this cell, where the filled and empty levels at that k-point, which may be a defect's, lie within 0.5 eV, and the levels there are smeared by 0.05 eV. A mode's diffusivity sums its couplings to the others by the heat flux, and we gave that sum's delta function a Gaussian's standard deviation of 2.7 meV, which is four spacings of the lower half of the modes. The modes have Bose–Einstein statistics, and the structure is frozen at every temperature. Anharmonicity, the long free paths of sound waves, any electrons' heat and a film's interfaces are left out.", "known_error": "It failed its check, and can read far too low. For 17 films of silicon nitride, silicon and carbon at room temperature, it gave a median 0.7 of the measured value, and 0.4 to 1.0 for eight in ten. It told them apart no better than one constant does. Hydrogenated silicon came out at a third of the measured value, and a bulk diamond-like carbon at under a tenth. Three carbon films read 0.8 to 1.5 at room temperature, and 0.4 to 0.9 at 100 K.", "cautions": ["Some of these results are doubtful; see the notes after them."], "at_300_k_w_per_m_k": 1.67, "along_x_y_and_z_at_300_k_w_per_m_k": [1.85, 1.36, 1.8], "by_temperature_w_per_m_k": {"100 K": 0.409, "150 K": 0.754, "200 K": 1.1, "250 K": 1.4, "300 K": 1.67, "400 K": 2.05, "500 K": 2.31, "600 K": 2.47}, "notes_on_the_results": {"cautions": ["In this cell, some interpolated modes away from Γ are imaginary, and are left out.", "In this cell, halving or doubling the Gaussian changes the value at 300 K by 10%.", "In this cell, halving or doubling the Gaussian changes the value at 100 K by 36%."]}}, "run_times": ["r²SCAN+rVV10 relaxation, perturbation theory and Allen–Feldman sums in our DFT code (100 atoms): 318 s on 16 vCPUs (AMD EPYC)."]}